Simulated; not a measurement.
{"formula": "SrFe12O19", "space_group": "P6_3/mmc", "property": "the electronic and static permittivities, Born charges and optical vibrations at Γ", "method": {"name": "the dielectric response, starting from the crystal as relaxed in r²SCAN+rVV10", "program": "our DFT code", "run_in": "r²SCAN+rVV10, with HSE06's ε∞", "as_run": ["Our DFT code calculated the vibrations at Γ and the Born charges in r²SCAN+rVV10, from the forces and the Berry phases with atoms moved, for the relaxed crystal, in its magnetic order. Perturbation theory here doesn't take that functional with spin, so the electronic permittivity is HSE06's, on the same structure. In our tests HSE06's electronic permittivity was 5% below the measured one in MnO, and 7 to 25% below PBEsol+U's in four oxides."], "by_quantity": ["birefringence: HSE06, on the structure from r²SCAN+rVV10, of the electrons alone, at long wavelengths; in size", "electronic permittivity: HSE06, on the structure from r²SCAN+rVV10", "refractive index: HSE06, on the structure from r²SCAN+rVV10, of the electrons alone, at long wavelengths"], "in_general": "Perturbation theory gives the electronic permittivity and, except in most magnets, the Born charges. Where it can't take the ground state's functional, another stands in. Harmonic vibrations give the ions' part. Against measurements, r²SCAN's electronic permittivity was typically 5% off (HSE06's 2%), at worst 31% high or 66% low, and the top frequency 3%. Across 120 crystals, r²SCAN's static permittivity was typically 4% off below 20, and 21% above. Our DFT code gives the electrons' response and force constants. A repeat uses VASP. Our own scripts take slopes where runs give only forces or Berry phases, impose symmetry and sum rules, find the modes, and apply Gonze and Lee's formulas."}, "notes": ["Our DFT code calculated the vibrations at Γ and the Born charges in r²SCAN+rVV10, from the forces and the Berry phases with atoms moved, for the relaxed crystal, in its magnetic order. Perturbation theory here doesn't take that functional with spin, so the electronic permittivity is HSE06's, on the same structure. In our tests HSE06's electronic permittivity was 5% below the measured one in MnO, and 7 to 25% below PBEsol+U's in four oxides."], "structure": {"cell": {"a": 5.845, "c": 22.886}, "sites": [["Sr", "2c", "1/3", "2/3", 0.25], ["Fe", "2a", 0, 0, 0], ["Fe", "2b", 0, 0, 0.25], ["Fe", "4f", "1/3", "2/3", 0.5268], ["Fe", "4f", "1/3", "2/3", 0.6909], ["Fe", "12k", 0.1689, 0.3378, 0.1093], ["O", "4e", 0, 0, 0.1527], ["O", "4f", "1/3", "2/3", 0.0554], ["O", "6h", 0.818, 0.636, 0.25], ["O", "12k", 0.1575, 0.315, 0.5525], ["O", "12k", 0.4967, 0.9934, 0.1519]], "relaxed_in": "r²SCAN+rVV10", "starting_structure": "a measured one from the Crystallography Open Database"}, "values": {"electronic_permittivity": "5.58 (in HSE06, on the structure from r²SCAN+rVV10)", "static_permittivity": 23.7, "refractive_index": "2.362 (in HSE06, on the structure from r²SCAN+rVV10)", "birefringence": "0.133 (in HSE06, on the structure from r²SCAN+rVV10)", "lowest_optical_vibration_at_Γ_in_cm⁻¹": "47 (in r²SCAN+rVV10)", "highest_vibration_at_Γ_without_the_longitudinal_shift_in_cm⁻¹": "708 (in r²SCAN+rVV10)", "highest_vibration_at_Γ_with_the_longitudinal_shift_in_cm⁻¹": 740}, "notes_on_the_results": {"notes": ["Electronic permittivity ε∞, with the ions held: 5.79 in the plane of a and b and 5.16 along c, with a mean of 5.58. Well below the gap and above the vibrations, the mean gives a refractive index of 2.362, and the birefringence is 0.133, with the lower index for a field along c.", "Born charges in e, as means over directions, with their range over an element's sites: Sr +2.67, Fe +3.17 to +4.79, O −2.88 to −2.28.", "Static permittivity, with the ions free and the cell held: 22.9 in the plane of a and b and 25.4 along c, with a mean of 23.7. Of the 18.2 that the ions add to the mean, 3.01 comes from the vibration at 271 cm⁻¹ (kinetic energy 84% O and 16% Fe), 2.08 from that at 73 cm⁻¹ (85% Sr) and 2.07 from that at 288 cm⁻¹ (54% O and 46% Fe). The polar vibrations' mean frequency, weighted by what each adds and taken over inverse squares, is 146 cm⁻¹.", "Optical vibrations at Γ, without the longitudinal shift, run from 47 to 708 cm⁻¹, and number 189. The lowest one's kinetic energy is 70% Fe and 30% O, and the highest one's 99% O. With the field that a long polar wave brings, the highest frequency in any direction is 740 cm⁻¹, and that vibration's kinetic energy is 77% O and 22% Fe.", "For comparison, the crystal was relaxed again and calculated wholly in PBEsol, with a U of 3.5 eV on Fe, without dispersion forces. Its volume there is 1.6% larger. That gives a mean electronic permittivity of 7.79 and a static one of 29.5, with the lowest vibration at 44 cm⁻¹."]}, "run_times": {"this_calculation": ["Our DFT code, r²SCAN+rVV10 finite-difference Γ-point phonons with their ground state (64 atoms, 54 k-points, spin-polarised): 95 min on 16 vCPUs (AMD EPYC).", "Our DFT code, r²SCAN+rVV10 single point with Berry-phase polarisation, 29 runs (64 atoms, 98 k-points, spin-polarised): 6.3 to 23 min each on 32 vCPUs, summing to 6.4 h.", "Our DFT code, HSE06 single point (64 atoms, 16 k-points, spin-polarised): 2.2 min on 16 vCPUs (AMD EPYC).", "Our DFT code, HSE06 DFPT permittivity and Born charges with their ground state (64 atoms, 16 k-points, spin-polarised): 12 h on 32 vCPUs (AMD EPYC).", "Our DFT code, PBEsol+U single point (64 atoms, 16 k-points, spin-polarised): 38 s on 4 vCPUs (AMD EPYC).", "Our DFT code, PBEsol+U single point (64 atoms, 98 k-points, spin-polarised): 36 s on 16 vCPUs (AMD EPYC).", "Our DFT code, PBEsol+U relaxation (64 atoms, 16 k-points, spin-polarised, 6 steps): 29 s on 16 vCPUs (Intel Xeon).", "Our DFT code, PBEsol+U single point with band energies, 3 runs (64 atoms, 98 k-points, spin-polarised): from 44 s (bands at 14 k-points) to 63 s (bands at 28 k-points) on 16 vCPUs (AMD EPYC), summing to 2.5 min.", "Our DFT code, PBEsol+U DFPT Γ-point phonons, permittivity and Born charges with their ground state (64 atoms, 54 k-points, 80-point k-mesh for the field's response in a reduced basis, spin-polarised): 2.6 h on 32 vCPUs (AMD EPYC).", "Together these used 685 vCPU-hours."]}}